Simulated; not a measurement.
{"material": "amorphous Zr₀.₈Ta₀.₂O₂.₁ on Si₃Ge", "family": "amorphous insulators on silicon, germanium and other cubic channels", "design": {"channel": "Si3Ge", "host": "Zr", "guest": "Ta", "share": 0.2, "nitrogen": 0}, "what": "one cell of amorphous Zr₀.₈Ta₀.₂O₂.₁", "formula": "Ta6Zr24O63", "method": "Quenched from the melt with the learned potential PET-MAD, which also gave the vibrations, and relaxed with its cell in r²SCAN (our DFT code). The gap with vibrations is from one snapshot, so its difference from the gap at rest is noisy. A gap is at Γ. It passes over one filled level for every 20 anions, and up to as many empty ones that are spread over fewer than ten atoms. The optical permittivity is from r²SCAN in VASP.", "check_against_measurements": {"summary": "This method failed its check, against internal photoemission from one group on 12 channels and photoemission from seven groups on silicon. Between channels, a change in the insulator's conduction edge over the channel's valence edge was 0.68 eV off (root mean square), where 0.5 was allowed and predicting no change gives 0.70. A change of insulator was 0.69 eV off for electrons, against 0.64, and 0.87 for holes, against 0.92. Without silica, both were about twice as far off as predicting no change. Against internal photoemission, the conduction edges of insulators other than silica lay 0.5 eV too low on silicon, on average, and 0.5 eV too high on germanium. Barriers for holes were 0.7 eV too high on average, and Al₂O₃'s and HfO₂'s on silicon 0.9 to 2.3 eV too high. Nine of the alloy channels weren't compared, SiGe among them. The channel's gap, which the barrier for electrons subtracts, is unchecked, as are the density, the permittivity and the bonds.", "properties": {}}, "caveats": ["By our own rule, a cell is partly crystallised if its cations' strongest Bragg peak is over half a perfect crystal's. Glassy ones have 0.15 to 0.4 of it, and some lie between.", "The hybrid's gaps of these glasses can miss those of real films by about 2 eV either way. Silica's is 9.9 eV against a measured 8.9 (Afanas'ev and Stesmans, 2000)."], "quench_ps": 13.8, "partly_crystallised": false, "density_g_cm3": 5.73, "optical_permittivity_zz": 4.438, "gap_ev": {"r2scan": 4.22, "hse06": 5.304, "dielectric_dependent_pbe0": 5.839, "dielectric_dependent_pbe0_with_vibrations": 5.473}, "cations": {"Ta": {"anions_around": 6.0, "median_bond_angstrom": 1.957}, "Zr": {"anions_around": 6.542, "median_bond_angstrom": 2.132}}, "largest_force_left_ev_angstrom": 0.037, "structure_from_learned_potential": {"lattice_angstrom": [[10.75, 0.0, 0.0], [0.0, 10.75, 0.0], [0.0, 0.0, 10.75]], "sites_fractional": [["Zr", 0.9744, 0.5803, 0.2116], ["Zr", 0.1865, 0.3245, 0.5692], ["O", 0.0165, 0.4037, 0.2851], ["Ta", 0.9114, 0.8406, 0.4381], ["O", 0.4529, 0.6434, 0.1163], ["O", 0.8053, 0.9936, 0.5298], ["O", 0.3957, 0.3958, 0.2498], ["Zr", 0.9728, 0.6643, 0.9195], ["O", 0.5864, 0.9702, 0.4201], ["O", 0.008, 0.5043, 0.7941], ["O", 0.2692, 0.9622, 0.5242], ["O", 0.0432, 0.9502, 0.4989], ["Zr", 0.6216, 0.8809, 0.5769], ["O", 0.56, 0.6923, 0.6031], ["O", 0.5554, 0.2256, 0.2645], ["O", 0.6108, 0.2178, 0.5097], ["O", 0.201, 0.588, 0.9483], ["O", 0.791, 0.2773, 0.3089], ["O", 0.2656, 0.8253, 0.029], ["O", 0.8414, 0.5361, 0.3726], ["Ta", 0.2102, 0.066, 0.3901], ["O", 0.3789, 0.1596, 0.819], ["Zr", 0.9183, 0.5697, 0.6502], ["O", 0.72, 0.8873, 0.7358], ["Zr", 0.3605, 0.5847, 0.2796], ["O", 0.0911, 0.1874, 0.4429], ["Zr", 0.1292, 0.8431, 0.6515], ["O", 0.4097, 0.5719, 0.8215], ["O", 0.1533, 0.1583, 0.6738], ["O", 0.9151, 0.0134, 0.0122], ["Ta", 0.2619, 0.4398, 0.8879], ["Zr", 0.5748, 0.4243, 0.9038], ["Zr", 0.6622, 0.585, 0.4755], ["Zr", 0.7091, 0.284, 0.6771], ["O", 0.9504, 0.5065, 0.0338], ["O", 0.3659, 0.6545, 0.4473], ["Zr", 0.8397, 0.0218, 0.8459], ["O", 0.8513, 0.2287, 0.5258], ["O", 0.1806, 0.6103, 0.2307], ["Zr", 0.3014, 0.7369, 0.8591], ["Zr", 0.9767, 0.1073, 0.6037], ["Zr", 0.4572, 0.3011, 0.4199], ["O", 0.8214, 0.6577, 0.7776], ["O", 0.5763, 0.2308, 0.9977], ["O", 0.8531, 0.934, 0.3024], ["Zr", 0.1647, 0.801, 0.1917], ["O", 0.0212, 0.4178, 0.5482], ["O", 0.7131, 0.0701, 0.1878], ["O", 0.7582, 0.385, 0.8442], ["O", 0.7617, 0.7536, 0.4895], ["O", 0.5825, 0.598, 0.3082], ["Zr", 0.5303, 0.0601, 0.8828], ["Zr", 0.7143, 0.0994, 0.3906], ["O", 0.0987, 0.7597, 0.821], ["O", 0.9057, 0.1981, 0.7669], ["O", 0.3919, 0.3768, 0.9911], ["O", 0.548, 0.3609, 0.7353], ["O", 0.6787, 0.1315, 0.7837], ["O", 0.2716, 0.7086, 0.6679], ["Ta", 0.6367, 0.6122, 0.1377], ["O", 0.0067, 0.7446, 0.3278], ["Zr", 0.7217, 0.251, 0.1321], ["Zr", 0.4411, 0.8569, 0.1044], ["O", 0.4359, 0.0464, 0.065], ["O", 0.2572, 0.9318, 0.7698], ["O", 0.1363, 0.3275, 0.9236], ["O", 0.3206, 0.1573, 0.2894], ["O", 0.8785, 0.2562, 0.0459], ["O", 0.8362, 0.7987, 0.9555], ["O", 0.2611, 0.4266, 0.7083], ["O", 0.34, 0.1933, 0.5328], ["O", 0.628, 0.8026, 0.1057], ["Zr", 0.6712, 0.7737, 0.8764], ["Ta", 0.3254, 0.0688, 0.6811], ["Ta", 0.9029, 0.3755, 0.4099], ["O", 0.4897, 0.9914, 0.6818], ["O", 0.3453, 0.8105, 0.2553], ["O", 0.6525, 0.4352, 0.1074], ["O", 0.7751, 0.4595, 0.5798], ["O", 0.8003, 0.6653, 0.1749], ["O", 0.6338, 0.6021, 0.9469], ["O", 0.6824, 0.9693, 0.9577], ["Zr", 0.4224, 0.2352, 0.1354], ["Zr", 0.8021, 0.9124, 0.1168], ["O", 0.0213, 0.7369, 0.0892], ["Zr", 0.9436, 0.3506, 0.9075], ["O", 0.9788, 0.962, 0.7279], ["Zr", 0.387, 0.5663, 0.6046], ["O", 0.3011, 0.4251, 0.4704], ["O", 0.5282, 0.4573, 0.5061], ["O", 0.4773, 0.8395, 0.8988], ["O", 0.9986, 0.7224, 0.5739], ["O", 0.139, 0.9749, 0.265]]}, "structure_after_r2scan": {"lattice_angstrom": [[10.815, 0.168, 0.28], [0.168, 10.582, -0.163], [0.28, -0.163, 10.858]], "sites_fractional": [["Zr", 0.9726, 0.5776, 0.2305], ["Zr", 0.1907, 0.3332, 0.5544], ["O", 0.0332, 0.4049, 0.3022], ["Ta", 0.8969, 0.8371, 0.4551], ["O", 0.4464, 0.6702, 0.155], ["O", 0.7676, 0.9721, 0.5243], ["O", 0.4114, 0.3873, 0.2383], ["Zr", 0.0085, 0.6695, 0.9452], ["O", 0.5718, 0.9511, 0.3936], ["O", 0.9839, 0.5327, 0.8071], ["O", 0.2475, 0.9728, 0.5314], ["O", 0.0168, 0.9475, 0.518], ["Zr", 0.6044, 0.8708, 0.559], ["O", 0.535, 0.6895, 0.572], ["O", 0.5716, 0.215, 0.2571], ["O", 0.6147, 0.2061, 0.4956], ["O", 0.2058, 0.5989, 0.9431], ["O", 0.815, 0.2543, 0.3126], ["O", 0.2632, 0.8259, 0.0456], ["O", 0.8338, 0.5161, 0.3624], ["Ta", 0.2301, 0.0483, 0.3722], ["O", 0.3975, 0.1505, 0.8228], ["Zr", 0.8896, 0.5698, 0.6615], ["O", 0.6494, 0.8806, 0.7383], ["Zr", 0.3485, 0.5664, 0.2841], ["O", 0.1102, 0.1846, 0.4517], ["Zr", 0.1153, 0.8486, 0.6595], ["O", 0.3995, 0.5938, 0.8022], ["O", 0.1659, 0.1857, 0.6825], ["O", 0.9395, 0.9754, 0.0173], ["Ta", 0.2872, 0.4521, 0.8722], ["Zr", 0.6091, 0.4116, 0.9129], ["Zr", 0.6576, 0.568, 0.4701], ["Zr", 0.6889, 0.2786, 0.6501], ["O", 0.9693, 0.5043, 0.0534], ["O", 0.3401, 0.6661, 0.4359], ["Zr", 0.8656, 0.0641, 0.8835], ["O", 0.8644, 0.2187, 0.5392], ["O", 0.1823, 0.6189, 0.2237], ["Zr", 0.2986, 0.7581, 0.8565], ["Zr", 0.999, 0.1235, 0.6179], ["Zr", 0.4605, 0.291, 0.4083], ["O", 0.7385, 0.6404, 0.7397], ["O", 0.6011, 0.238, 0.0068], ["O", 0.8411, 0.91, 0.3066], ["Zr", 0.1549, 0.814, 0.206], ["O", 0.0162, 0.4205, 0.5576], ["O", 0.7367, 0.0577, 0.1734], ["O", 0.7772, 0.393, 0.8309], ["O", 0.7584, 0.7302, 0.4959], ["O", 0.5774, 0.5753, 0.3104], ["Zr", 0.5565, 0.0335, 0.8455], ["Zr", 0.7061, 0.0665, 0.3667], ["O", 0.0999, 0.7858, 0.8383], ["O", 0.9448, 0.2158, 0.7814], ["O", 0.4016, 0.3819, 0.9821], ["O", 0.5509, 0.3623, 0.7494], ["O", 0.6987, 0.1347, 0.7704], ["O", 0.2554, 0.7164, 0.6668], ["Ta", 0.6347, 0.6181, 0.1473], ["O", 0.0079, 0.7337, 0.3506], ["Zr", 0.737, 0.2486, 0.1436], ["Zr", 0.4366, 0.8688, 0.1084], ["O", 0.4514, 0.0493, 0.0553], ["O", 0.2557, 0.9421, 0.7678], ["O", 0.1486, 0.3541, 0.9017], ["O", 0.333, 0.1626, 0.2871], ["O", 0.8736, 0.2282, 0.0122], ["O", 0.8365, 0.7466, 0.9488], ["O", 0.2719, 0.4328, 0.6924], ["O", 0.3525, 0.1996, 0.5343], ["O", 0.6267, 0.8057, 0.0996], ["Zr", 0.6686, 0.76, 0.8758], ["Ta", 0.323, 0.0825, 0.6851], ["Ta", 0.9092, 0.3616, 0.4177], ["O", 0.4836, 0.0012, 0.6514], ["O", 0.3205, 0.8996, 0.2702], ["O", 0.687, 0.4406, 0.1108], ["O", 0.7738, 0.4412, 0.5646], ["O", 0.7927, 0.6727, 0.1904], ["O", 0.6053, 0.5985, 0.9651], ["O", 0.7093, 0.9627, 0.9427], ["Zr", 0.4389, 0.233, 0.1179], ["Zr", 0.8154, 0.8796, 0.113], ["O", 0.0044, 0.7556, 0.1167], ["Zr", 0.9561, 0.3635, 0.9056], ["O", 0.976, 0.9799, 0.7439], ["Zr", 0.3761, 0.5793, 0.5914], ["O", 0.302, 0.4315, 0.4472], ["O", 0.5236, 0.4438, 0.5123], ["O", 0.4717, 0.8418, 0.9065], ["O", 0.976, 0.7263, 0.6026], ["O", 0.1021, 0.9874, 0.2819]]}, "run_times": ["r²SCAN and HSE06 on the channel's crystal in our DFT code (8 atoms): 120 s on 16 vCPUs (Intel Xeon).", "melt, quench and vibrations of the glass with PET-MAD, 6 runs (93 atoms): 1,764 to 1,951 s each on 4 vCPUs (AMD EPYC).", "r²SCAN relaxation of the glass in our DFT code, 6 runs (93 atoms): 109 to 373 s each on 16 vCPUs (AMD EPYC, Intel Xeon).", "levels of the glass in our DFT code, once with HSE06 and twice with dielectric-dependent PBE0, 6 runs (93 atoms): 173 to 375 s each on 16 vCPUs (AMD EPYC).", "melt and quench of the insulator on the channel with PET-MAD, 10 runs (228 atoms): 988 to 1,588 s each on 16 vCPUs (AMD EPYC, Intel Xeon).", "r²SCAN relaxation of the stack in our DFT code, 10 runs (228 atoms): 151 to 380 s each on 16 vCPUs (AMD EPYC, Intel Xeon)."]}